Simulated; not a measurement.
{"formula": "Rb2YPuO4", "space_group": "P2/m", "property": "refractive index and optical absorption", "method": {"name": "r²SCAN by independent particles, moved to HSE06's gap, without excitons, local fields, phonons or spin–orbit coupling", "program": "dft", "known_error": "We have no test on magnets, and in our tests on 54 other crystals with direct gaps over 1.2 eV, it missed the refractive index measured below the gap by 3% on average."}, "notes": ["Spin–orbit coupling, which is left out, splits a partly filled f shell, and may change the gap and this spectrum markedly.", "The onsets share the error of HSE06's gap. We have no test on such magnets, and in our tests on four magnetic dioxides of actinides HSE06 missed the measured gap by 0.3 eV on average.", "The remaining notes are on the crystal's structure and ground state.", "A partly filled 5f shell has several states in r²SCAN, and a calculation can end in one that is up to 0.1 eV per atom above the lowest, with another gap and another ranking of the magnetic orders.", "r²SCAN puts the filled 5f levels of plutonium too high and the empty ones too low, so the real gap may be much wider than r²SCAN's, as it was by 1.5 to 2 eV in our tests of three dioxides.", "With spin–orbit coupling a gap in r²SCAN is usually too narrow, so it needn't be nearer the real one than the gap without.", "r²SCAN can choose the wrong magnetic order, or give one to a crystal that really has none."], "caution": "Some of these results are doubtful; see the notes after them.", "structure": {"cell": {"a": 6.183, "b": 3.536, "c": 6.828, "beta": 107.58}, "sites": [["Rb", "1a", 0, 0, 0], ["Rb", "1e", 0.5, 0.5, 0], ["Y", "1f", 0, 0.5, 0.5], ["Pu", "1g", 0.5, 0, 0.5], ["O", "2m", 0.2184, 0, 0.6771], ["O", "2n", 0.2652, 0.5, 0.3219]], "relaxed_in": "r²SCAN", "starting_structure": "a calculated one from the Alexandria database"}, "values": {"refractive_index_at_long_wavelengths": 1.94, "electronic_permittivity": 3.76, "refractive_index_at_589_nm": 2.05, "refractive_index_at_589_nm_by_polarisation": {"along c": 1.94, "perpendicular to the bc plane": 2.07, "along b": 2.13}, "birefringence_at_long_wavelengths": 0.132, "birefringence_at_589_nm": 0.185, "abbe_number": null, "onset_of_direct_absorption_at_1_per_μm_eV": 2.4, "onset_above_band_gap_eV": 0.16, "onset_of_direct_absorption_at_10_per_μm_eV": 3.66, "direct_absorption_at_589_nm_per_μm": 0, "efficiency_of_an_ideal_solar_cell_0.5_μm_thick_by_direct_absorption_percent": 13.9}, "ground_state": {"method": "r²SCAN", "program": "dft", "energy_above_hull_meV_per_atom": 15, "magnetic_order": "antiferromagnetic"}, "notes_on_the_results": {"notes": ["Every transition is moved up by 1.46 eV, which makes the least direct gap 2.29 eV, as in HSE06. The band gap in HSE06 is 2.24 eV, and without phonons nothing is absorbed between the two.", "The transition across r²SCAN's least direct gap is weak: its Kane energy 2|p|²/m is 0.02 eV, as a mean over polarisations. No transition at that point up to 3.0 eV higher has a mean Kane energy of 1 eV.", "Some polarisation reaches 1 per μm at 2.33 eV, and at 2.60 eV all of them do, a spread of 0.28 eV. The first polarisation lies at 43° from c and the last at 23° from a, 88° apart.", "Up to 9 eV, the mean ε₂, smoothed by 0.1 eV, has peaks of 1.0 at 3.1 eV and 2.9 at 7.8 eV.", "The mean index rises by 0.1991 from 656 to 486 nm, for an Abbe number of 5.3, which doesn't count, since the crystal absorbs at or near those wavelengths.", "Sunlight (AM1.5G) offers 10.0 mA/cm² above the band gap of 2.24 eV, of which a film 500 nm thick on a mirror, with no reflection at its front, absorbs 7.8. With only the radiative loss of a perfect absorber with that gap, a film's efficiency would be 13.9%. That is as uncertain as the absorption near the edge.", "The shift exceeds the gap that it corrects, so the strength of the absorption near the edge is uncertain. Where that absorption is strong, the index is uncertain too, even at long wavelengths. In a magnet one shift for all transitions is crude, and those within an ion's own shell, which colour many such crystals, are missing. With Pu, spin–orbit coupling could lower the edge by anything from almost nothing to about 1.2 eV, and no value from this spectrum is corrected for that. If p, d or f levels of Pu form a band edge, spin–orbit coupling mixes them, which can brighten a weak or forbidden transition, though not one that parity forbids, and can shrink the spread between polarisations. r²SCAN misplaces the f levels of Pu, so the transitions from or to them are unreliable.", "The remaining notes are on the crystal's structure and ground state.", "The ground state's moments on plutonium are the spins alone, without the orbital moments that spin–orbit coupling brings. The real moments on plutonium, and their order, may be quite different, or they may vanish.", "The ground state's band edges weren't searched for again with spin–orbit coupling, so its gap with that may be too wide."]}, "run_times": {"this_property": ["HSE06 single point with band energies, 2 runs (32 atoms, 12 k-points, bands at 6 k-points, spin-polarised): 17 to 22 min each on 16 vCPUs (Intel Xeon).", "PBEsol+U single point, 6 runs (32 atoms, 6 k-points, spin-polarised): 47 s to 10 min each on 4 vCPUs (Intel Xeon), summing to 26 min.", "PBEsol+U search for the lowest filling of the orbitals (32 atoms, 6 k-points, spin-polarised, light settings): 7.1 min on 4 vCPUs (Intel Xeon).", "r²SCAN single point with independent-particle optics, 2 runs (32 atoms, 72 k-points, spin-polarised): 2.4 min (1 k-point for the optics, 112 empty bands) and 95 min (181 empty bands, k·p interpolation between the k-points) on 16 vCPUs (Intel Xeon).", "Together these used 38 vCPU-hours."]}}